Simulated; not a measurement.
{"formula": "Ca6PdPt5", "space_group": "Cmmm", "property": "optical response and colour of a metal", "method": {"name": "r²SCAN", "program": "dft", "known_error": "In our tests on 21 metals, its reflectance near 633 nm missed the measured one by 4 percentage points in the median, but by 19 to 28 in copper, TiN and AuAl₂, and in an earlier test by 38 in VN."}, "notes": ["The spectrum is that of independent particles, without local fields or spin–orbit coupling. The free electrons' damping isn't calculated, but taken as 0.1 eV. The transitions between bands are smeared by 0.1 eV, and their lifetimes, which would smooth peaks and dips, are left out.", "A reflectance is a flat surface's at normal incidence, and the colour is that of its mirror reflection in daylight. They and ε are means over polarisations. The film is free-standing and has that mean ε, and the sunlight is AM1.5G. The sphere is far smaller than the wavelength, and a value for a range is a mean over photon energy.", "The lowest plasmon is taken as the first energy at which ε₁ rises through zero with an ε₂ under 2, or under 5 if that zero is sharp. The strongest peak of energy loss can lie far higher. Over 8 eV ε₁ often grazes zero, so the plasmon can be many eV wide, and another zero could have counted. Its energy hasn't been tested against measurement."], "values": {"unscreened_plasma_energy_of_free_electrons_eV": 3.25, "least_unscreened_plasma_energy_over_polarisations_eV": 3.05, "polarisation_of_plasmon_and_onset": "none, as they are those of the mean ε", "lowest_plasmon_eV": 10.47, "interband_onset_eV": null, "reflectance_percent": {"450 nm": 61, "550 nm": 70, "633 nm": 75, "650 nm": 75}, "permittivity_at_633_nm": {"ε1": -16, "ε2": 13}, "interband_ε2": {"0.5 eV": 51, "0.75 eV": 41, "1 eV": 52, "1.25 eV": 54, "1.5 eV": 34, "2 eV": 12, "3 eV": 4.8, "5 eV": 3.8}, "plasmonic_quality_−ε1/ε2_at_633_nm": 1.2, "colour_CIELAB": {"L*": 87, "a*": 2, "b*": 8, "C*": 8}, "sunlight_absorbed_by_an_opaque_piece_percent": 32, "daylight_through_a_10_nm_film_percent": 36, "width_of_hyperbolic_range_eV": 0.0, "absorption_of_a_small_sphere_in_water_um2_per_um3": {"400 to 700 nm": 30, "700 to 1350 nm": 3.2}, "mean_interband_ε2_from_800_to_2500_nm": 46}, "structure": {"cell": {"a": 4.902, "b": 14.711, "c": 6.959}, "sites": [["Ca", "4k", 0, 0, 0.2544], ["Ca", "8n", 0, 0.3316, 0.2518], ["Pd", "2b", 0.5, 0, 0], ["Pt", "2c", 0.5, 0, 0.5], ["Pt", "4i", 0, 0.1635, 0], ["Pt", "4j", 0, 0.1665, 0.5]], "relaxed_in": "r²SCAN", "starting_structure": "a calculated one from the Alexandria database"}, "ground_state": {"method": "r²SCAN", "program": "dft", "energy_above_hull_meV_per_atom": 39, "magnetic_order": "none"}, "notes_on_the_results": {"notes": ["The free electrons' plasma energy is 3.25 eV (3.4 along a, 3.3 along b and 3.0 along c). The mean ε₁ first rises through zero at 0.71 eV, but with an ε₂ of 44 that is too damped to count as a plasmon. The lowest zero that is sharp, or has little loss, is the plasmon at 10.47 eV.", "Up to 8 eV, the mean ε₂ of the transitions between bands has local peaks of 61 at 1.1 eV and 7.6 at 5.7 eV. It is already over 1 at 0.3 eV, the lowest energy that is looked at, so no onset is given. A clear window, in which it stays under 1 just above the plasmon, is looked for only where the plasmon lies under 5 eV.", "Between 0.5 and 5 eV, a small sphere of it in water absorbs with its most prominent peak at 3.24 eV, where its cross-section for each volume is 78 μm² per μm³ and ε is −2.5 + 4.2i. The sphere's plasmon needs ε₁ near −3.5 and a small ε₂.", "From 1.12 eV to 1.18 eV, ε₁ is negative for one polarisation and positive for another. But to count as hyperbolic it has to be larger in size than ε₂ in both, and no such range is 0.05 eV wide. Within that stretch it comes nearest at 1.15 eV, where ε is −5.6 + 63i along a, −6.2 + 63i along b and 4.1 + 58i along c."]}, "run_times": {"this_property": ["r²SCAN single point with independent-particle optics (12 atoms, 270 k-points, 135-point k-mesh for the optics, 217 bands, k·p interpolation between the k-points): 3.5 min on 4 vCPUs (AMD EPYC)."]}}